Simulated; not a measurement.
{"formula": "CrPd5", "space_group": "P-62m", "property": "phonon-limited electrical resistivity", "method": {"name": "Harmonic phonons and their coupling to each spin's electrons by linear response in PBEsol, without spin–orbit coupling, and then the Boltzmann equation with the spins held in the ground state's order, whose result our own script scales to the converged plasma energies", "program": "dft", "known_error": "It leaves out magnons and disorder of the spins, and in our tests it gave 0.24 to 0.79 times the measured resistivities of seven magnets that are ordered at 300 K, and Fe's current a polarisation of 21%, against 77% measured in a film (arXiv:2412.20531)."}, "notes": ["Its metals are perfectly ordered here, and a real alloy of them may not be. The resistivity is the ordered model's. Scattering by disorder is left out, and can far outweigh the phonons', so the disordered alloy's may be many times higher.", "The mesh of phonons stands for a supercell 14 Å wide.", "Magnons and disorder of the spins are left out. They add to the resistivity and mix the two spins' currents, the more so the nearer the ordering temperature is, which isn't calculated here.", "A magnet's phonons are interpolated plainly, with no correction from the mesh for the Fermi surface, which can put λ a fifth or more off.", "These numbers are for spins that are held in order, which can itself make directions differ. If the real crystal orders only below 300 K, or not at all, then at 300 K its current isn't polarised, and any disordered moments may scatter more than the phonons do.", "It's in PBEsol since we don't run r²SCAN's linear response on magnets.", "The remaining notes are on the crystal's structure and ground state.", "r²SCAN puts the magnetic metals Cr, Fe and Co too low in energy beside many of their compounds, so one that has been made can seem unstable, most of all where that element is among its competing phases.", "r²SCAN can give a metal moments that are too large, or that the real one lacks, and can choose the wrong order."], "caution": "Some of these results are doubtful; see the notes after them.", "values": {"resistivity_300K_microohm_cm": 61, "resistivity_by_axis_300K_microohm_cm": {"a": 47, "c": 150}, "current_weighted_mean_free_path_300K_nm": 2.3, "size_of_the_currents_spin_polarisation_percent": 0, "carriers_by_spin": {"each": {"plasma_energy_eV": 2.3, "states_at_fermi_level_per_eV_per_atom": 0.91, "electron_phonon_coupling_lambda": 0.52, "transport_electron_phonon_coupling": 0.54}}}, "structure": {"cell": {"a": 4.755, "c": 4.553}, "sites": [["Cr", "1a", 0, 0, 0], ["Pd", "2c", "1/3", "2/3", 0], ["Pd", "3g", 0.3332, 0, 0.5]], "relaxed_in": "r²SCAN", "starting_structure": "a calculated one from the Alexandria database"}, "ground_state": {"method": "r²SCAN", "program": "dft", "energy_above_hull_meV_per_atom": 37, "magnetic_order": "antiferromagnetic"}, "notes_on_the_results": {"notes": ["The values aren't for the structure given, but for the one to which it relaxes again in PBEsol, where its volume is 3.7% smaller. The moments within its atoms' spheres are 21% below the ground state's.", "The resistivity that is given without an axis is the inverse of the conductivity's mean over directions, any mean free path is a mean too, and each plasma energy a root mean square. The mean free path is so short that a real crystal's resistivity would begin to saturate.", "The two spins conduct alike along every direction, so the current isn't polarised.", "Any mean free path isn't scaled to the converged plasma energies, and its convergence wasn't checked. With an eighth of the points on the mesh for the Fermi surface, the resistivity differs by up to 15%. For a spin that carries much of the current, the density of states on the mesh for the Fermi surface is 7% below the converged one, so λ is probably about as much too low. The phonons' own mesh wasn't refined. At q = (0.5, 0, 0) and q = (0.5, 0, 0.25) in the reciprocal axes of the cell that is given, where a distortion would double the magnetic cell, the phonons are merely interpolated, so an instability there could be missed."]}, "run_times": {"this_property": ["PBEsol single point, 2 runs (12 atoms, spin-polarised): 20 s (75 k-points) and 77 s (726 k-points) on 4 vCPUs (Intel Xeon).", "PBEsol relaxation (12 atoms, 256 k-points, spin-polarised, 5 steps): 12 s on 16 vCPUs (Intel Xeon).", "PBEsol DFPT electron–phonon coupling with its ground state and Boltzmann resistivity (12 atoms, 144 k-points, 18-point q-mesh, 3,888-point fine k- and q-mesh, spin-polarised): 2.1 h on 60 vCPUs (Intel Xeon).", "Together these used 127 vCPU-hours."]}}